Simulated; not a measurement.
{"title": "K dissolved in Pd₂Si", "series": ["Guests in Pd₂Si, on the Pd site", "Guests in Pd₂Si, on the Si site", "K in silicides, on a metal's site", "K in silicides, on a non-metal's site"], "method": "Plane-wave PAW DFT in our DFT code, in a neutral periodic cell of the ideal crystal, of fixed size, at 0 K, with no zero-point energy or spin–orbit coupling. The learned potential PET-OMat-S 1.0 proposed starting structures, and gives none of the values. r²SCAN relaxed them with quicker settings: a 2×2×2 k-mesh, a smearing of 0.2 eV, coarser grids, larger cores for a host's late metals, and plane waves that fade out around 390 eV. r²SCAN's energies are single points at those structures, on a 6×6×5 mesh (interpolated from a coarser one) with that cutoff at 390 eV and a search for lower electronic and magnetic states, and are extrapolated from a smearing of 0.1 eV to none. PBEsol, RPBE and optB86b-vdW gave single points on the coarse mesh, with spin only where r²SCAN has moments and with those structures stretched to each one's own lattice, and take r²SCAN's correction for the mesh.", "definitions": "A solution energy is that of putting one guest atom in the crystal, and is positive where that costs energy. The guest comes from body-centred cubic K. A removed host atom goes to a reservoir at either of two limits. Each is where the host meets that pure element (face-centred cubic Pd; diamond-cubic Si) or, if that comes first, where the other element's vacancies cost nothing. Each method has its own limits, which are named as in r²SCAN. These are outer bounds, which ignore antisites, the host's other compounds and any that the guest would form. A relaxation volume is by how much the defect would swell the crystal at a fixed shape (which the bulk modulus also assumes), from the cell's pressure. The strain energy is roughly what that swelling would take off the solution energy, and hasn't been taken off. A route's highest saddle includes the making of any vacancy, and so is its activation energy in equilibrium, along its easiest direction. Routes and sites that aren't listed aren't compared, and may be lower.", "known_errors": "These solution energies haven't been checked against measurements. In compounds, activation energies were on average 51% off the measured ones, and 9 of 10 were too high. That misses our mark for the values. In tests, a final mesh 1.6 times as dense moved 9 solution energies by 0.03 eV on average (0.9% of their size, and 0.06 eV at most). Cells of twice the size moved 15 solution energies by 0.05 eV on average (1.4% of their size, and 0.19 eV at most). VASP in our DFT code's place moved 9 solution energies by 0.01 eV on average (0.3% of their size, and 0.03 eV at most).", "doubts": ["Some of these results are doubtful; see the notes after them."], "host": {"name": "Pd₂Si", "structure": "Fe₂P type", "space_group": "P-62m (189)", "r²SCAN lattice constants, Å": [6.468, 6.468, 3.505], "r²SCAN bulk modulus, GPa": 194, "supercell": "108 sites, at least 11.2 Å from their images", "formation energy, eV per atom": {"r²SCAN": -0.69, "PBEsol": -0.76, "RPBE": -0.66, "optB86b-vdW": -0.67}, "r²SCAN mean Bader charges, e": {"Pd": -0.39, "Si": 0.78}, "r²SCAN chemical potentials, in eV from the pure elements'": {"Pd-rich": {"Pd": 0.0, "Si": -2.08}, "Si-rich": {"Pd": -1.04, "Si": 0.0}}}, "sites": {"on the Pd site": {"solution energy, eV": {"against pure Pd": {"r²SCAN": 2.51, "PBEsol": 2.97, "RPBE": 2.6, "optB86b-vdW": 2.57}, "Pd-rich": {"r²SCAN": 2.51, "PBEsol": 2.97, "RPBE": 2.6, "optB86b-vdW": 2.57}, "Si-rich": {"r²SCAN": 1.47, "PBEsol": 1.82, "RPBE": 1.61, "optB86b-vdW": 1.56}}, "agreement": "r²SCAN, PBEsol, RPBE and optB86b-vdW put its value against pure Pd from 2.51 to 2.97 eV, a spread of 18% of r²SCAN's value.", "in r²SCAN": {"guest's nearest atoms' distances, Å": {"Pd": [2.8, 2.8, 2.95, 2.95, 3.14, 3.19, 3.35, 3.35, 3.4, 3.61, 3.62], "Si": [3.04, 3.04, 3.04, 3.2, 3.2, 3.5]}, "guest's Bader charge, e": 0.66, "guest's Bader volume, Å³": 14.4, "guest's moment, μB": 0.0, "relaxation volume, Å³": 19.0, "those distances in the perfect crystal, Å": {"Si": [2.55, 2.65, 2.65, 2.65, 2.65], "Pd": [2.82, 2.82, 2.85, 2.85, 2.85, 2.85]}, "guest's distance from the site, Å": 0.73, "largest move of a host atom, Å": 1.0, "strain energy of the fixed cell, eV": 0.14, "atoms around the guest (x y z from it, Å)": "Pd 1.89 -0.57 1.98; Pd 1.89 -0.57 -1.98; Pd -2.09 0.90 1.88; Pd -2.08 0.90 -1.89; Si -2.99 -0.56 0.00; Si 0.29 1.28 -2.75; Si 0.29 1.28 2.75; Pd 2.60 1.76 0.00; Pd -1.28 2.92 0.00; Si 0.38 -2.57 1.86; Si 0.38 -2.57 -1.86; Pd -2.06 -2.06 1.66; Pd -2.06 -2.06 -1.66; Pd 2.10 -2.67 0.00", "each Wyckoff site's energy over the lowest, with the quicker settings, eV": [["3f", 0.75], ["3g", 0.0]]}}, "on the Si site": {"solution energy, eV": {"against pure Si": {"r²SCAN": 3.35, "PBEsol": 4.18, "RPBE": 3.42, "optB86b-vdW": 3.54}, "Pd-rich": {"r²SCAN": 1.27, "PBEsol": 1.89, "RPBE": 1.44, "optB86b-vdW": 1.52}, "Si-rich": {"r²SCAN": 3.35, "PBEsol": 4.18, "RPBE": 3.42, "optB86b-vdW": 3.54}}, "agreement": "r²SCAN, PBEsol, RPBE and optB86b-vdW put its value against pure Si from 3.35 to 4.18 eV, a spread of 25% of r²SCAN's value.", "in r²SCAN": {"guest's nearest atoms' distances, Å": {"Pd": [2.77, 2.77, 2.77, 2.82, 2.82, 2.82, 3.36, 3.36, 3.37, 3.56, 3.56, 3.56], "Si": [3.3]}, "guest's Bader charge, e": 0.64, "guest's Bader volume, Å³": 14.5, "guest's moment, μB": 0.0, "relaxation volume, Å³": 22.0, "those distances in the perfect crystal, Å": {"Pd": [2.41, 2.41, 2.41, 2.65, 2.65, 2.65, 2.65, 2.65, 2.65]}, "guest's distance from the site, Å": 0.81, "largest move of a host atom, Å": 0.72, "strain energy of the fixed cell, eV": 0.19, "atoms around the guest (x y z from it, Å)": "Pd 0.91 2.44 -0.93; Pd 1.66 -2.01 -0.94; Pd -2.57 -0.43 -0.94; Pd 2.53 0.77 0.97; Pd -0.60 -2.58 0.97; Pd -1.93 1.81 0.97; Si 0.00 0.00 3.30; Pd -1.34 1.60 -2.63; Pd -0.71 -1.97 -2.63; Pd 2.07 0.37 -2.64", "each Wyckoff site's energy over the lowest, with the quicker settings, eV": [["2c", 0.0], ["1b", 1.39]]}}}, "compared": {"Pd-rich": {"lowest of these sites": {"r²SCAN": "Si site", "PBEsol": "Si site", "RPBE": "Si site", "optB86b-vdW": "Si site"}, "each route's highest saddle over the guest on its lowest site, eV": {"by Pd vacancies": {"r²SCAN": 3.55, "PBEsol": 3.64, "RPBE": 3.29, "optB86b-vdW": 3.43}}}, "Si-rich": {"lowest of these sites": {"r²SCAN": "Pd site", "PBEsol": "Pd site", "RPBE": "Pd site", "optB86b-vdW": "Pd site"}, "each route's highest saddle over the guest on its lowest site, or in a pair with a vacancy where that lies lower, eV": {"by Pd vacancies": {"r²SCAN": 1.27, "PBEsol": 1.42, "RPBE": 1.21, "optB86b-vdW": 1.38}}, "such a pair's depth under the lowest site, with its vacancy paid for and with no clusters, eV": {"on Pd sites": {"r²SCAN": -0.02, "PBEsol": 0.01, "RPBE": 0.08, "optB86b-vdW": -0.07}}}}, "notes_on_the_results": {"doubts": ["The route by Pd vacancies has doubts, which its own record lists."]}, "run_times": ["r²SCAN relaxation of the perfect supercell, in our DFT code (108 atoms): 83 s on 16 vCPUs (AMD EPYC).", "r²SCAN single points at the full cutoff, on the fine mesh with a search for lower electronic states, and on the coarse mesh, in our DFT code, 3 runs (108 atoms): 27 to 34 s each on one H100.", "single points in PBEsol, RPBE, optB86b-vdW, in our DFT code, 3 runs (108 atoms): 10 to 11 s each on one H100.", "relaxations of a reference crystal or molecule in each functional, in our DFT code, 8 runs (1 to 9 atoms): 5 to 43 s each on 8 vCPUs (AMD EPYC, Intel Xeon).", "a search for single sites' forms with the learned potential PET-OMat-S 1.0, which only proposes structures, 2 runs (108 atoms): 130 to 205 s each on 4 vCPUs (AMD EPYC, Intel Xeon).", "r²SCAN relaxations of one site, in our DFT code, 2 runs (108 atoms): 584 to 681 s each on 8 vCPUs (AMD EPYC 9755)."]}